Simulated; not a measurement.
{"material": "amorphous Ta₅₇Ti₄₃ oxide", "family": "optical oxide films and glasses", "design": {"base": "Ta", "second": "Ti", "second_percent": 43, "third": null, "third_percent": 0, "fourth": null, "fourth_percent": 0}, "nominal_atomic_percent": {"O": 69.56, "Ta": 17.35, "Ti": 13.09}, "method": "One cell of this glass, which learned potentials quenched from the melt and DFT then relaxed. One cell's values scatter about the glass's. Springs kept the hot anions from pairing. So fast a quench leaves more disorder than a real glass has, and the composition may really crystallise or unmix. VASP then calculated the cells in r²SCAN+rVV10 at one k-point, without spin. A cell counts as relaxed if no force is over 0.15 eV/Å. A learned potential proposes how the ions follow a strain or a field, and directions in which it slides are pinned. That can leave one cell's modulus a fifth too high. The moduli are Voigt's averages, an upper bound. Neighbours are counted within 1.32 times the cation's usual distance to its three nearest anions, and their means are over the cations. The mean bond length averages each kind of bond's median. The formation energy is from the elements' crystals and molecules, whose runs had their own cutoff and k-meshes, with no correction. The electrons' responses are plain r²SCAN's. The spectrum is of independent electrons on a finer mesh, with the empty bands raised by HSE06's shift. Tauc's line is fitted where α is 30,000 to 200,000 per cm, and no gap is given where it ends well below the cells' lowest transitions. The index is at 633 nm, from ε∞ in a finite field, with that spectrum's dispersion.", "check_against_measurements": {"summary": "Against measurements on dense films and bulk glasses of oxides and oxynitrides, this method's mean error, and its root-mean-square error in a change, were: density 1% low and 5% (45 cases); Young's modulus 18% low and 21% (29 cases); index 1% high and 3% (34 cases); dielectric constant κ 3% low and 37% (76 cases); Tauc gap 13% low and 23% (31 cases, and 1 with no value). Over amorphous materials of all sorts, they were 1% high and 2% for 50 bond lengths, and 1% high and 13% for 53 coordination numbers. No formation energy or thermal conductivity was compared.", "properties": {"density": {"bar": "met", "least_change_taken_as_resolved": "12%"}, "Young's modulus": {"bar": "missed, with an error in a change of 21% (23% among films), against a bar of 11% and 64% for predicting no change", "least_change_taken_as_resolved": "26%"}, "refractive index": {"bar": "missed, with an error in a change of 4.1% among films, against a bar of 3.5% and 19% for predicting no change", "least_change_taken_as_resolved": "7%"}, "dielectric constant κ": {"bar": "missed, with an error in a change of 37% (45% among films), against a bar of 15% and 90% for predicting no change", "least_change_taken_as_resolved": "57%"}, "Tauc gap": {"bar": "missed, with an error in a change of 23%, against a bar of 9% and 39% for predicting no change", "least_change_taken_as_resolved": "26%"}, "mean bond length": {"bar": "missed, with an error in a change of 2.7% among films, against a bar of 2% and 22% for predicting no change", "least_change_taken_as_resolved": "4%"}, "mean coordination number": {"bar": "missed, with an error in a change of 13% (15% among films), against a bar of 10% and 69% for predicting no change", "least_change_taken_as_resolved": "17%"}}}, "atoms_in_the_cell": {"O": 71, "Ta": 18, "Ti": 13}, "density_g_per_cm3": 6.399, "youngs_modulus_gpa": 112.373, "mean_coordination": 5.71, "mean_bond_length_angstrom": 1.952, "formation_energy_ev_per_atom": -3.108, "bulk_modulus_gpa": 92.243, "shear_modulus_gpa": 43.322, "failures": [], "structure_from_the_learned_potential": {"cubic_cell_side_angstrom": 10.998, "positions_angstrom": {"O": [[7.558, 3.687, 10.322], [10.718, 5.533, 8.893], [8.028, 7.938, 1.365], [6.672, 10.48, 8.099], [3.949, 5.842, 1.54], [0.823, 3.627, 5.694], [9.467, 5.842, 2.842], [5.438, 9.596, 4.976], [9.223, 5.92, 5.721], [0.052, 2.821, 3.066], [2.415, 9.283, 5.71], [7.946, 5.974, 9.083], [4.402, 8.272, 7.591], [6.828, 8.008, 6.712], [1.349, 0.32, 9.646], [7.13, 5.437, 4.252], [10.244, 7.357, 10.776], [1.815, 1.561, 7.465], [8.33, 10.392, 2.663], [0.694, 9.401, 0.485], [9.817, 1.742, 1.006], [10.38, 2.526, 9.077], [1.592, 1.175, 4.731], [1.767, 2.921, 10.539], [9.609, 10.749, 8.532], [10.811, 8.327, 5.104], [4.131, 10.949, 6.892], [4.246, 1.287, 3.6], [3.765, 1.798, 9.038], [7.915, 3.679, 7.54], [1.924, 4.029, 8.106], [5.157, 4.479, 10.705], [3.062, 7.619, 3.18], [1.051, 5.818, 4.264], [1.146, 6.609, 1.875], [1.94, 4.046, 1.862], [0.693, 10.457, 6.894], [10.295, 0.414, 4.187], [8.228, 8.527, 9.481], [4.995, 9.838, 2.208], [7.087, 4.972, 1.621], [4.719, 7.027, 5.115], [2.821, 8.125, 0.349], [6.504, 5.458, 6.848], [5.26, 3.429, 8.122], [5.038, 3.63, 2.722], [3.218, 4.532, 4.343], [10.652, 4.035, 0.174], [3.688, 5.075, 6.785], [10.691, 8.75, 2.606], [9.311, 10.209, 0.195], [2.428, 10.061, 2.682], [2.463, 5.791, 10.145], [1.598, 8.636, 8.587], [7.139, 1.993, 1.561], [1.497, 6.635, 6.639], [9.113, 3.233, 4.857], [1.971, 1.284, 1.491], [3.661, 2.36, 5.982], [10.21, 1.634, 6.519], [6.864, 10.319, 0.258], [8.644, 9.755, 5.707], [4.421, 1.792, 0.82], [6.211, 3.152, 5.165], [3.436, 10.616, 10.94], [5.429, 7.728, 0.042], [8.153, 1.208, 10.186], [6.049, 7.598, 2.802], [8.565, 7.793, 4.144], [5.17, 6.084, 8.905], [9.926, 7.915, 7.48]], "Ta": [[1.724, 8.422, 1.936], [1.035, 8.424, 6.661], [1.125, 4.548, 9.697], [2.475, 5.519, 2.777], [5.456, 9.641, 6.867], [3.735, 0.356, 2.077], [4.249, 6.234, 10.734], [8.01, 10.367, 9.45], [9.456, 6.994, 9.104], [9.568, 9.785, 4.041], [10.979, 0.984, 8.004], [7.792, 4.213, 5.641], [6.635, 4.51, 8.735], [2.349, 0.306, 6.119], [1.976, 9.6, 10.156], [9.257, 2.818, 10.532], [6.017, 3.498, 1.2], [4.939, 6.48, 6.91]], "Ti": [[7.646, 6.312, 2.81], [4.58, 2.975, 4.437], [2.967, 1.483, 10.545], [6.291, 8.779, 1.202], [0.74, 2.655, 1.46], [10.839, 2.259, 4.791], [10.225, 6.506, 4.289], [1.927, 4.972, 5.794], [8.196, 0.513, 1.2], [3.514, 3.008, 7.67], [9.702, 8.636, 0.951], [8.494, 7.955, 6.066], [4.741, 8.317, 3.82]]}}, "structure_relaxed_by_dft": {"cubic_cell_side_angstrom": 10.918, "positions_angstrom": {"O": [[7.483, 3.733, 10.302], [10.581, 5.375, 8.663], [7.968, 7.873, 1.402], [6.717, 10.305, 8.11], [3.97, 5.8, 1.54], [0.757, 3.567, 5.676], [9.368, 5.723, 2.834], [5.44, 9.548, 4.935], [9.164, 5.85, 5.723], [0.048, 2.908, 3.056], [2.496, 9.271, 5.554], [7.833, 6.034, 8.989], [4.371, 8.254, 7.546], [6.766, 7.912, 6.656], [1.381, 0.299, 9.562], [7.029, 5.401, 4.285], [10.258, 7.057, 10.705], [1.825, 1.573, 7.415], [8.064, 10.331, 2.74], [0.652, 9.209, 0.32], [9.724, 1.813, 1.019], [10.367, 2.528, 9.017], [1.549, 1.188, 4.638], [1.756, 2.893, 10.418], [9.626, 10.626, 8.52], [10.797, 8.238, 4.969], [4.159, 10.907, 6.894], [4.19, 1.236, 3.622], [3.796, 1.752, 8.985], [7.874, 3.677, 7.558], [1.934, 4.027, 7.983], [5.105, 4.484, 10.575], [2.982, 7.561, 3.128], [1.049, 5.718, 4.261], [1.092, 6.524, 1.911], [1.989, 4.033, 1.806], [0.767, 10.392, 6.812], [10.201, 0.401, 4.038], [8.459, 8.488, 9.736], [4.902, 9.755, 2.218], [6.953, 4.996, 1.625], [4.592, 6.986, 5.068], [2.821, 8.008, 0.321], [6.432, 5.412, 6.821], [5.248, 3.375, 8.06], [4.984, 3.608, 2.741], [3.162, 4.438, 4.338], [10.585, 4.069, 0.166], [3.718, 4.961, 6.708], [10.52, 8.702, 2.448], [9.3, 10.274, 0.317], [2.321, 9.968, 2.644], [2.389, 5.748, 10.059], [1.643, 8.557, 8.45], [7.086, 2.035, 1.537], [1.586, 6.615, 6.569], [9.006, 3.173, 4.809], [1.928, 1.294, 1.486], [3.588, 2.279, 5.93], [10.089, 1.549, 6.452], [6.831, 10.283, 0.293], [8.628, 9.663, 5.657], [4.381, 1.808, 0.856], [6.161, 3.078, 5.203], [3.431, 10.533, 10.906], [5.419, 7.727, 0.035], [8.098, 1.257, 10.06], [5.981, 7.571, 2.826], [8.507, 7.706, 4.11], [5.065, 6.08, 8.845], [9.888, 7.883, 7.411]], "Ta": [[1.606, 8.342, 1.894], [1.102, 8.414, 6.505], [1.079, 4.495, 9.588], [2.489, 5.483, 2.802], [5.464, 9.593, 6.828], [3.64, 0.357, 2.07], [4.152, 6.29, 10.671], [8.038, 10.334, 9.468], [9.446, 6.882, 8.996], [9.457, 9.687, 3.928], [0.013, 0.985, 7.939], [7.725, 4.162, 5.669], [6.521, 4.534, 8.739], [2.411, 0.381, 6.008], [2.019, 9.489, 10.022], [9.179, 2.849, 10.448], [5.923, 3.499, 1.169], [4.883, 6.45, 6.85]], "Ti": [[7.552, 6.263, 2.843], [4.56, 2.941, 4.411], [2.949, 1.463, 10.458], [6.236, 8.753, 1.245], [0.723, 2.705, 1.458], [10.714, 2.234, 4.743], [10.161, 6.382, 4.256], [1.908, 4.885, 5.824], [8.136, 0.53, 1.29], [3.505, 2.961, 7.619], [9.552, 8.482, 0.713], [8.438, 7.876, 6.024], [4.647, 8.309, 3.801]]}}, "run_times": ["melt and quench on the learned potential PET-MAD-S 1.6 (with VASP's single points, to correct its pressure), 6 runs (98 to 102 atoms): 4,567 to 12,454 s each on 4 vCPUs (AMD EPYC, Intel Xeon).", "r²SCAN+rVV10 relaxation in VASP, 6 runs (98 to 102 atoms): 678 to 2,028 s each on 16 vCPUs (AMD EPYC, Intel Xeon).", "r²SCAN response to a field in VASP, 4 runs (98 to 102 atoms): 1,028 to 2,918 s each on 16 vCPUs (AMD EPYC, Intel Xeon).", "r²SCAN+rVV10 force constants in VASP, 4 runs (98 to 102 atoms): 632 to 1,084 s each on 16 vCPUs (AMD EPYC, Intel Xeon).", "r²SCAN+rVV10 elastic constants in VASP, 6 runs (98 to 102 atoms): 911 to 2,391 s each on 16 vCPUs (AMD EPYC, Intel Xeon).", "HSE06 levels in VASP, 4 runs (98 to 102 atoms): 230 to 452 s each on 16 vCPUs (AMD EPYC, Intel Xeon).", "r²SCAN optical spectrum in VASP, 4 runs (98 to 102 atoms): 550 to 944 s each on 16 vCPUs (AMD EPYC, Intel Xeon)."]}